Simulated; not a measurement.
{"formula": "Zr2TiAuC", "space_group": "P4/mmm", "property": "Bader charges", "method": {"name": "r²SCAN, with Bader's analysis of the density", "program": "our DFT code", "known_error": "In our tests on over 100 crystals, our DFT code's and VASP's mean charges of an element differed by 0.01 e in the median, and by about 0.3 e at most, in perchlorates, where our DFT code's match a calculation with all the electrons."}, "notes": ["A Bader charge is not an oxidation state: in a salt it's usually smaller, and in an alloy it also counts how the atoms share the space.", "Our own script averages the atoms' charges, and gives any maximum of the density on a bond between two like atoms of a non-metal or metalloid to those atoms.", "Electrons between the atoms, as in an electride, count as an atom's unless the density has a maximum there.", "The values leave out spin–orbit coupling."], "structure": {"cell": {"a": 4.5, "c": 4.202}, "sites": [["Zr", "2e", 0, 0.5, 0.5], ["Ti", "1a", 0, 0, 0], ["Au", "1c", 0.5, 0.5, 0], ["C", "1b", 0, 0, 0.5]], "relaxed_in": "r²SCAN", "starting_structure": "a calculated one from the Alexandria database"}, "values": {"mean_charges_e": {"Zr": 1.67, "Ti": 1.4, "Au": -2.42, "C": -2.33}, "mean_basin_volumes_Å3": {"Zr": 14.0, "Ti": 11.2, "Au": 31.9, "C": 14.0}}, "ground_state": {"method": "r²SCAN", "program": "our DFT code", "energy_above_hull_meV_per_atom": 76, "magnetic_order": "none"}, "run_times": {"this_property": ["Our DFT code, r²SCAN single point with Bader charges (5 atoms, 1,008 k-points): 12 s on 4 vCPUs (AMD EPYC)."]}}